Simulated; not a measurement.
{"formula": "Sb2S3", "space_group": "Pnma", "property": "shifts of the vibrations at Γ with pressure", "method": {"name": "harmonic modes at Γ, from force constants by displacements in r²SCAN+rVV10, in cells with 2% less and more volume, with the shape and atoms relaxed", "program": "Our DFT code, with our own scripts for the modes and their slopes", "known_error": "In our tests on 14 insulators without moments, half of 62 measured slopes, all under 10 cm⁻¹ per GPa, were met within 0.4, and nine in ten within 1.1."}, "notes": ["A Grüneisen parameter is −d ln ν/d ln V, and a slope is that times the frequency over the bulk modulus, both at zero pressure and 0 K.", "Under 50 cm⁻¹ neither a Grüneisen parameter nor a slope counts as a value, since a small error in the forces can change them much.", "In our tests, two codes' Grüneisen parameters differed by up to 0.15 for lines above 170 cm⁻¹, and mostly by up to 0.4 for those from 90 to 150, and none under 90 was compared. For a line near 90 cm⁻¹ that pressure softens fast, they were −5.9 and −4.4.", "Polar modes are taken at their transverse frequencies.", "The values leave out spin–orbit coupling.", "The remaining notes are on the crystal's structure and ground state.", "The gap in r²SCAN+rVV10 is typically 20 to 30% too narrow, by our tests."], "caution": "The crystal's structure or ground state is in some doubt; see the notes after the results.", "values": {"highest_mode_slope_cm-1_per_GPa": -0.8, "highest_mode_gruneisen_parameter": -0.06, "least_gruneisen_parameter_of_modes_from_50_cm-1": -0.4, "modes": [{"frequency_cm-1": 24, "symmetry": "Au", "allowed_in": "neither Raman nor infrared", "gruneisen_parameter": null, "slope_cm-1_per_GPa": null, "kinetic_energy_and_motion": "Sb 84%, S 16%"}, {"frequency_cm-1": 32, "symmetry": "B3u", "allowed_in": "infrared", "gruneisen_parameter": null, "slope_cm-1_per_GPa": null, "kinetic_energy_and_motion": "Sb 73%, S 27%"}, {"frequency_cm-1": 38, "symmetry": "B1g", "allowed_in": "Raman", "gruneisen_parameter": null, "slope_cm-1_per_GPa": null, "kinetic_energy_and_motion": "Sb 98%"}, {"frequency_cm-1": 40, "symmetry": "B3g", "allowed_in": "Raman", "gruneisen_parameter": null, "slope_cm-1_per_GPa": null, "kinetic_energy_and_motion": "Sb 98%"}, {"frequency_cm-1": 44, "symmetry": "B1u", "allowed_in": "infrared", "gruneisen_parameter": null, "slope_cm-1_per_GPa": null, "kinetic_energy_and_motion": "Sb 73%, S 27%"}, {"frequency_cm-1": 47, "symmetry": "B2g", "allowed_in": "Raman", "gruneisen_parameter": null, "slope_cm-1_per_GPa": null, "kinetic_energy_and_motion": "Sb 86%"}, {"frequency_cm-1": 48, "symmetry": "B2u", "allowed_in": "infrared", "gruneisen_parameter": null, "slope_cm-1_per_GPa": null, "kinetic_energy_and_motion": "Sb 90%"}, {"frequency_cm-1": 50, "symmetry": "Ag", "allowed_in": "Raman", "gruneisen_parameter": null, "slope_cm-1_per_GPa": null, "kinetic_energy_and_motion": "Sb 87%"}, {"frequency_cm-1": 52, "symmetry": "Au", "allowed_in": "neither Raman nor infrared", "gruneisen_parameter": 1.6, "slope_cm-1_per_GPa": 3.3, "kinetic_energy_and_motion": "Sb 88%"}, {"frequency_cm-1": 61, "symmetry": "B3g", "allowed_in": "Raman", "gruneisen_parameter": 1.4, "slope_cm-1_per_GPa": 3.3, "kinetic_energy_and_motion": "Sb 89%"}, {"frequency_cm-1": 62, "symmetry": "B1g", "allowed_in": "Raman", "gruneisen_parameter": 1.3, "slope_cm-1_per_GPa": 3.1, "kinetic_energy_and_motion": "Sb 90%"}, {"frequency_cm-1": 65, "symmetry": "B1u", "allowed_in": "infrared", "gruneisen_parameter": 3.4, "slope_cm-1_per_GPa": 8.8, "kinetic_energy_and_motion": "Sb 72%, S 28%"}, {"frequency_cm-1": 69, "symmetry": "B3u", "allowed_in": "infrared", "gruneisen_parameter": 1.7, "slope_cm-1_per_GPa": 4.6, "kinetic_energy_and_motion": "Sb 65%, S 35%"}, {"frequency_cm-1": 73, "symmetry": "Ag", "allowed_in": "Raman", "gruneisen_parameter": 1.2, "slope_cm-1_per_GPa": 3.6, "kinetic_energy_and_motion": "Sb 82%, S 18%"}, {"frequency_cm-1": 76, "symmetry": "B3u", "allowed_in": "infrared", "gruneisen_parameter": 0.4, "slope_cm-1_per_GPa": 1.2, "kinetic_energy_and_motion": "Sb 75%, S 25%"}, {"frequency_cm-1": 84, "symmetry": "B1u", "allowed_in": "infrared", "gruneisen_parameter": -0.4, "slope_cm-1_per_GPa": -1.4, "kinetic_energy_and_motion": "Sb 62%, S 38%"}, {"frequency_cm-1": 90, "symmetry": "B2g", "allowed_in": "Raman", "gruneisen_parameter": 2.2, "slope_cm-1_per_GPa": 7.8, "kinetic_energy_and_motion": "Sb 79%, S 21%"}, {"frequency_cm-1": 105, "symmetry": "Ag", "allowed_in": "Raman", "gruneisen_parameter": 0.4, "slope_cm-1_per_GPa": 1.7, "kinetic_energy_and_motion": "Sb 85%, S 15%"}, {"frequency_cm-1": 111, "symmetry": "B2u", "allowed_in": "infrared", "gruneisen_parameter": 0.6, "slope_cm-1_per_GPa": 2.7, "kinetic_energy_and_motion": "S 72%, Sb 28%; stretches Sb–S"}, {"frequency_cm-1": 115, "symmetry": "B2g", "allowed_in": "Raman", "gruneisen_parameter": 1.5, "slope_cm-1_per_GPa": 6.8, "kinetic_energy_and_motion": "Sb 85%, S 15%"}, {"frequency_cm-1": 121, "symmetry": "Au", "allowed_in": "neither Raman nor infrared", "gruneisen_parameter": 1.2, "slope_cm-1_per_GPa": 6.0, "kinetic_energy_and_motion": "S 83%, Sb 17%; stretches Sb–S"}, {"frequency_cm-1": 121, "symmetry": "B2g", "allowed_in": "Raman", "gruneisen_parameter": 0.1, "slope_cm-1_per_GPa": 0.4, "kinetic_energy_and_motion": "Sb 85%, S 15%"}, {"frequency_cm-1": 125, "symmetry": "B1u", "allowed_in": "infrared", "gruneisen_parameter": 0.9, "slope_cm-1_per_GPa": 4.3, "kinetic_energy_and_motion": "S 57%, Sb 43%"}, {"frequency_cm-1": 127, "symmetry": "Ag", "allowed_in": "Raman", "gruneisen_parameter": 0.8, "slope_cm-1_per_GPa": 4.3, "kinetic_energy_and_motion": "Sb 81%, S 19%"}, {"frequency_cm-1": 130, "symmetry": "B3u", "allowed_in": "infrared", "gruneisen_parameter": 1.1, "slope_cm-1_per_GPa": 5.9, "kinetic_energy_and_motion": "S 67%, Sb 33%"}, {"frequency_cm-1": 158, "symmetry": "B2g", "allowed_in": "Raman", "gruneisen_parameter": 1.4, "slope_cm-1_per_GPa": 9.1, "kinetic_energy_and_motion": "S 95%"}, {"frequency_cm-1": 160, "symmetry": "Ag", "allowed_in": "Raman", "gruneisen_parameter": 1.3, "slope_cm-1_per_GPa": 8.4, "kinetic_energy_and_motion": "S 93%"}, {"frequency_cm-1": 189, "symmetry": "B1g", "allowed_in": "Raman", "gruneisen_parameter": 0.39, "slope_cm-1_per_GPa": 2.9, "kinetic_energy_and_motion": "S 100%; stretches Sb–S"}, {"frequency_cm-1": 190, "symmetry": "Ag", "allowed_in": "Raman", "gruneisen_parameter": 0.66, "slope_cm-1_per_GPa": 5.0, "kinetic_energy_and_motion": "S 96%; stretches Sb–S"}, {"frequency_cm-1": 193, "symmetry": "B3g", "allowed_in": "Raman", "gruneisen_parameter": 0.57, "slope_cm-1_per_GPa": 4.4, "kinetic_energy_and_motion": "S 99%; stretches Sb–S"}, {"frequency_cm-1": 193, "symmetry": "B2g", "allowed_in": "Raman", "gruneisen_parameter": 0.72, "slope_cm-1_per_GPa": 5.5, "kinetic_energy_and_motion": "S 97%; stretches Sb–S"}, {"frequency_cm-1": 202, "symmetry": "B3g", "allowed_in": "Raman", "gruneisen_parameter": 0.33, "slope_cm-1_per_GPa": 2.7, "kinetic_energy_and_motion": "S 95%; stretches Sb–S"}, {"frequency_cm-1": 204, "symmetry": "B1g", "allowed_in": "Raman", "gruneisen_parameter": 0.44, "slope_cm-1_per_GPa": 3.6, "kinetic_energy_and_motion": "S 95%; stretches Sb–S"}, {"frequency_cm-1": 208, "symmetry": "Au", "allowed_in": "neither Raman nor infrared", "gruneisen_parameter": 0.51, "slope_cm-1_per_GPa": 4.3, "kinetic_energy_and_motion": "S 99%; stretches Sb–S"}, {"frequency_cm-1": 208, "symmetry": "B3u", "allowed_in": "infrared", "gruneisen_parameter": 0.11, "slope_cm-1_per_GPa": 0.9, "kinetic_energy_and_motion": "S 85%, Sb 15%; stretches Sb–S"}, {"frequency_cm-1": 208, "symmetry": "B1u", "allowed_in": "infrared", "gruneisen_parameter": 0.09, "slope_cm-1_per_GPa": 0.7, "kinetic_energy_and_motion": "S 85%; stretches Sb–S"}, {"frequency_cm-1": 210, "symmetry": "B2u", "allowed_in": "infrared", "gruneisen_parameter": 0.57, "slope_cm-1_per_GPa": 4.7, "kinetic_energy_and_motion": "S 100%; stretches Sb–S"}, {"frequency_cm-1": 225, "symmetry": "Au", "allowed_in": "neither Raman nor infrared", "gruneisen_parameter": 0.37, "slope_cm-1_per_GPa": 3.3, "kinetic_energy_and_motion": "S 90%; stretches Sb–S"}, {"frequency_cm-1": 227, "symmetry": "B2u", "allowed_in": "infrared", "gruneisen_parameter": 0.43, "slope_cm-1_per_GPa": 3.9, "kinetic_energy_and_motion": "S 90%; stretches Sb–S"}, {"frequency_cm-1": 237, "symmetry": "B1g", "allowed_in": "Raman", "gruneisen_parameter": 0.51, "slope_cm-1_per_GPa": 4.8, "kinetic_energy_and_motion": "S 93%; stretches Sb–S"}, {"frequency_cm-1": 238, "symmetry": "B3g", "allowed_in": "Raman", "gruneisen_parameter": 0.54, "slope_cm-1_per_GPa": 5.1, "kinetic_energy_and_motion": "S 93%; stretches Sb–S"}, {"frequency_cm-1": 247, "symmetry": "B3u", "allowed_in": "infrared", "gruneisen_parameter": 0.42, "slope_cm-1_per_GPa": 4.1, "kinetic_energy_and_motion": "S 82%, Sb 18%; stretches Sb–S"}, {"frequency_cm-1": 249, "symmetry": "B1u", "allowed_in": "infrared", "gruneisen_parameter": 0.53, "slope_cm-1_per_GPa": 5.2, "kinetic_energy_and_motion": "S 82%, Sb 18%; stretches Sb–S"}, {"frequency_cm-1": 257, "symmetry": "Ag", "allowed_in": "Raman", "gruneisen_parameter": 0.45, "slope_cm-1_per_GPa": 4.6, "kinetic_energy_and_motion": "S 86%; stretches Sb–S"}, {"frequency_cm-1": 257, "symmetry": "B2g", "allowed_in": "Raman", "gruneisen_parameter": 0.39, "slope_cm-1_per_GPa": 4.0, "kinetic_energy_and_motion": "S 86%; stretches Sb–S"}, {"frequency_cm-1": 267, "symmetry": "B1u", "allowed_in": "infrared", "gruneisen_parameter": -0.17, "slope_cm-1_per_GPa": -1.8, "kinetic_energy_and_motion": "S 87%; stretches Sb–S"}, {"frequency_cm-1": 272, "symmetry": "B3u", "allowed_in": "infrared", "gruneisen_parameter": -0.08, "slope_cm-1_per_GPa": -0.9, "kinetic_energy_and_motion": "S 88%; stretches Sb–S"}, {"frequency_cm-1": 285, "symmetry": "Ag", "allowed_in": "Raman", "gruneisen_parameter": -0.26, "slope_cm-1_per_GPa": -3.0, "kinetic_energy_and_motion": "S 84%, Sb 16%; stretches Sb–S"}, {"frequency_cm-1": 298, "symmetry": "B2g", "allowed_in": "Raman", "gruneisen_parameter": -0.19, "slope_cm-1_per_GPa": -2.2, "kinetic_energy_and_motion": "S 82%, Sb 18%; stretches Sb–S"}, {"frequency_cm-1": 302, "symmetry": "Ag", "allowed_in": "Raman", "gruneisen_parameter": -0.21, "slope_cm-1_per_GPa": -2.5, "kinetic_energy_and_motion": "S 90%; stretches Sb–S"}, {"frequency_cm-1": 306, "symmetry": "B1u", "allowed_in": "infrared", "gruneisen_parameter": -0.15, "slope_cm-1_per_GPa": -1.9, "kinetic_energy_and_motion": "S 86%; stretches Sb–S"}, {"frequency_cm-1": 312, "symmetry": "B2g", "allowed_in": "Raman", "gruneisen_parameter": 0.03, "slope_cm-1_per_GPa": 0.3, "kinetic_energy_and_motion": "S 89%; stretches Sb–S"}, {"frequency_cm-1": 314, "symmetry": "Ag", "allowed_in": "Raman", "gruneisen_parameter": -0.14, "slope_cm-1_per_GPa": -1.8, "kinetic_energy_and_motion": "S 86%; stretches Sb–S"}, {"frequency_cm-1": 315, "symmetry": "B3u", "allowed_in": "infrared", "gruneisen_parameter": -0.01, "slope_cm-1_per_GPa": -0.1, "kinetic_energy_and_motion": "S 84%, Sb 16%; stretches Sb–S"}, {"frequency_cm-1": 315, "symmetry": "B2g", "allowed_in": "Raman", "gruneisen_parameter": -0.16, "slope_cm-1_per_GPa": -2.1, "kinetic_energy_and_motion": "S 85%, Sb 15%; stretches Sb–S"}, {"frequency_cm-1": 331, "symmetry": "B3u", "allowed_in": "infrared", "gruneisen_parameter": -0.28, "slope_cm-1_per_GPa": -3.7, "kinetic_energy_and_motion": "S 79%, Sb 21%; stretches Sb–S"}, {"frequency_cm-1": 343, "symmetry": "B1u", "allowed_in": "infrared", "gruneisen_parameter": -0.06, "slope_cm-1_per_GPa": -0.8, "kinetic_energy_and_motion": "S 80%, Sb 20%; stretches Sb–S"}], "bulk_modulus_GPa": 25, "percent_change_of_axes_for_1_percent_of_volume": {"a": 0.59, "b": 0.06, "c": 0.36}}, "measured": ["Measured: bulk modulus 27.2 GPa (300 K, synchrotron powder XRD)."], "structure": {"cell": {"a": 11.479, "b": 3.842, "c": 11.215}, "sites": [["Sb", "4c", 0.0289, 0.25, 0.1732], ["Sb", "4c", 0.3526, 0.25, 0.965], ["S", "4c", 0.0496, 0.25, 0.6223], ["S", "4c", 0.2045, 0.25, 0.3091], ["S", "4c", 0.376, 0.25, 0.5608]], "relaxed_in": "r²SCAN+rVV10", "starting_structure": "a calculated one from the Materials Project"}, "ground_state": {"method": "r²SCAN+rVV10", "program": "our DFT code", "energy_above_hull_meV_per_atom": 0, "magnetic_order": "none"}, "notes_on_the_results": {"notes": ["This crystal's measured slopes, matched by symmetry and frequency, are from Efthimiopoulos et al. (PMC4822153; a curve's slope at zero pressure).", "A separate calculation of its harmonic spectrum, by frozen waves, found no imaginary mode at its own wavevectors.", "The remaining notes are on the crystal's structure and ground state.", "The crystal's relaxation began in space group Pmn2_1 with 20 atoms in the primitive cell, and ended within 0.03 Å of the higher symmetry of space group Pnma.", "Only estimates put some other structures of this formula higher, so one may still be lower. They rest partly on a stored DFT result in ABINIT's r²SCAN, shifted by a fit to the scale of our DFT code's r²SCAN+rVV10, and partly on a structure that a learned potential relaxed, and DFT didn't."]}, "run_times": {"this_property": ["Our DFT code, r²SCAN+rVV10 relaxation in a fixed cell, 6 runs (20 atoms, 90 k-points): from 12 s (1 step) to 36 s (6 steps) on 16 vCPUs (AMD EPYC), summing to 2.4 min.", "Our DFT code, r²SCAN+rVV10 finite-difference Γ-point phonons with their ground state, 3 runs (20 atoms, 32 k-points): 1.9 to 2.2 min each on 16 vCPUs (AMD EPYC), summing to 6.4 min.", "Together these used 2.3 vCPU-hours."]}}